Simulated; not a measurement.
{"formula": "CaY2Zn", "space_group": "P4/mmm", "property": "electric field gradients and quadrupole couplings", "method": {"name": "r²SCAN", "program": "dft", "known_error": "These runs use the DFT code's usual PAW data, as the ground state did."}, "notes": ["The gradients are for atoms at rest. Vzz is the tensor's principal value of largest size. A coupling is the size of eQVzz/h, for the isotope's tabulated quadrupole moment Q (Stone, IAEA, INDC(NDS)-0833, 2021).", "The gradients are those of the magnetic state, whose order, uneven filling of the orbitals or slight distortion can give a site a gradient or an asymmetry that the structure's symmetry forbids. Where it makes a site's atoms differ, the largest is given. An NQR line leaves out the hyperfine field of that order, which would split it."], "caution": "Some of these results are doubtful; see the notes after them.", "values": {"sites": {"Ca": {"Vzz_1e21_V_per_m2": -1.74, "asymmetry": 0.0, "isotope": "43Ca", "quadrupole_coupling_size_MHz": 1.72, "highest_NQR_line_MHz": 0.368}, "Y": {"Vzz_1e21_V_per_m2": 0.28, "asymmetry": 0.0}, "Zn": {"Vzz_1e21_V_per_m2": 1.46, "asymmetry": 0.0, "Vzz_axis": "along c", "isotope": "67Zn", "quadrupole_coupling_size_MHz": 4.3, "highest_NQR_line_MHz": 1.29}}}, "structure": {"cell": {"a": 3.619, "c": 9.247}, "sites": [["Ca", "1a", 0, 0, 0], ["Y", "2h", 0.5, 0.5, 0.3188], ["Zn", "1b", 0, 0, 0.5]], "relaxed_in": "r²SCAN", "starting_structure": "a calculated one from the Alexandria database"}, "ground_state": {"method": "r²SCAN", "program": "dft", "energy_above_hull_meV_per_atom": 72, "magnetic_order": "antiferromagnetic"}, "notes_on_the_results": {"notes": ["At Ca and Y, a coarser mesh of k-points may change the gradient by up to a quarter, or by 0.04 × 10²¹ V/m² where it is small.", "The remaining notes are on the crystal's structure and ground state.", "Only some starts reach its moments, and DFT often gives such a metal moments that the real one lacks, so this one's may not be real."]}, "run_times": {"this_property": ["r²SCAN single point with electric field gradients (8 atoms, 1,728 k-points, spin-polarised): 3.8 min on 4 vCPUs (Intel Xeon).", "r²SCAN single point with electric field gradients on a coarser k-mesh as a check (8 atoms, 800 k-points, spin-polarised): 3.6 min on 4 vCPUs (Intel Xeon).", "Together these used 30 vCPU-minutes."]}}